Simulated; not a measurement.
{"formula": "Ba3Sr2Ca3", "space_group": "Immm", "property": "magnetic ground state among collinear orders", "method": {"name": "r²SCAN", "program": "dft", "known_error": "On metals with no moment on V to Ni or in an f shell in our tests, it told rightly whether a magnet has a net moment or is an antiferromagnet in 4 of 7, gave moments to 7 of 18 that have no magnetic order, and made weak magnets' moments several times too large. Its competing phases and elements may have used any of our builds. Put on one zero, their energies agreed within 0.13 meV per atom in nine of ten, but about one magnetic run in fifty ended in another state."}, "notes": ["The moments are spins alone, and a site's is that within a sphere whose radius is about 0.4 of its atom's shortest bond.", "A label such as Ba1 counts that element's sites, in the structure's order.", "The polarisation is averaged over about 0.1 eV."], "caution": "Some of these results are doubtful; see the notes after them.", "structure": {"cell": {"a": 4.743, "b": 6.816, "c": 27.261}, "sites": [["Ba", "2a", 0, 0, 0], ["Ba", "4j", 0.5, 0, 0.3752], ["Sr", "4i", 0, 0, 0.2428], ["Ca", "2c", 0.5, 0.5, 0], ["Ca", "4j", 0.5, 0, 0.1235]], "relaxed_in": "r²SCAN", "starting_structure": "a calculated one from the Alexandria database"}, "values": {"magnetic_order": "ferromagnetic", "kind_of_order_is_decided_in_this_method": false, "net_moment_μB_per_formula_unit": 0.35, "magnetisation_T": 0.009, "site_moments_μB": {"Ba1": 0.03}, "spin_polarisation_at_fermi_level_percent": 8, "list_of_orders": [{"order": "parallel spins", "energy_meV_per_magnetic_atom": 0}, {"order": "no moments", "energy_meV_per_magnetic_atom": 45}]}, "ground_state": {"method": "r²SCAN", "program": "dft", "energy_above_hull_meV_per_atom": 19}, "notes_on_the_results": {"notes": ["By their coarse meshes of k-points, the list's energies can be several meV off.", "The magnetic order is undecided, since no order with opposed spins was tried. The values are for parallel spins. DFT often gives a metal weak moments that the real one lacks, so this one's may not be real.", "This is the lowest state found from two collinear starts. The list's distances and energies, per Ba or Ca atom, are from rougher runs with fewer k-points, on the structure relaxed from parallel spins. With the two compared states relaxed and with the full k-points, the best other state lies 43 meV per Ba or Ca atom higher."]}}